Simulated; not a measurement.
{"formula": "Au2GaBi", "space_group": "R-3m", "property": "plasma frequency and Fermi velocity", "method": {"name": "r²SCAN", "program": "The DFT code and BoltzTraP2 26.3.1", "known_error": "In our tests on 28 metals, its plasma frequencies missed the measured ones by 13% in the median and were mostly too high, most of all in the magnets Fe and FeSn, at 1.7 and 2.6 times the measured."}, "notes": ["BoltzTraP2 interpolated the bands from 264 irreducible k-points. The sums over the Fermi surface are at 300 K, without spin–orbit coupling. The plasma frequency is Drude's, unscreened. All electrons are taken to have one mean free path λ, which isn't calculated. Correlations that make electrons heavier are left out."], "structure": {"cell": {"a": 4.174, "c": 17.282}, "sites": [["Au", "6c", 0, 0, 0.2718], ["Ga", "3a", 0, 0, 0], ["Bi", "3b", 0, 0, 0.5]], "relaxed_in": "r²SCAN", "starting_structure": "a calculated one from the Alexandria database"}, "values": {"plasma_frequency_eV": 7.89, "rms_fermi_velocity_1e5_m_per_s": 11.4, "resistivity_times_mean_free_path_1e-16_ohm_m2": 9.47, "lowest_plasma_frequency_eV": 7.69, "highest_plasma_frequency_eV": 8.28, "resistivity_times_mean_free_path_along_best_axis_1e-16_ohm_m2": 8.52, "resistivity_times_mean_free_path_along_worst_axis_1e-16_ohm_m2": 10.0}, "ground_state": {"method": "r²SCAN", "program": "dft", "energy_above_hull_meV_per_atom": 58, "magnetic_order": "none"}, "notes_on_the_results": {"notes": ["The plasma frequency is 7.69 eV in the ab plane and 8.28 along c, with a root mean square of 7.89. On their own k-mesh, these sums have 0.40 states per eV and atom at the Fermi level.", "The resistivity times λ is 10.0 × 10⁻¹⁶ Ω m² in the ab plane and 8.52 along c, with a harmonic mean of 9.47."]}, "run_times": {"this_property": ["r²SCAN single point with band energies, 3 runs (4 atoms, 675 k-points): from 12 s (bands at 98 k-points) to 25 s (bands at 320 k-points) on 4 vCPUs (Intel Xeon), summing to 56 s.", "BoltzTraP2, band interpolation and Boltzmann transport, 2 runs (4 atoms, 4 bands): 8 s (98 irreducible k-points) and 8 s (264 irreducible k-points) on 4 vCPUs (AMD EPYC).", "Together these used 4.8 vCPU-minutes."]}}